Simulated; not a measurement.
{"formula": "Ir6In5B2", "space_group": "P-62m", "property": "orbital make-up of the electronic states", "method": {"name": "r²SCAN, with Löwdin's projections of the states", "program": "our DFT code", "known_error": "In our tests on 61 crystals, our DFT code and VASP agreed within 0.05 eV on a centre and 1 point on a share nine times in ten, but another choice of orbitals often changes a share by 10 to 60% of itself, and typically moves a centre by 0.1 eV, or by 0.3 for an early metal's d and 0.7 for a metal's p."}, "notes": ["Our DFT code projects the states on free atoms' orbitals, made orthogonal by Löwdin's method, and our own script averages over energy, so counts and shares are approximate.", "A shell's centre is the mean energy of the middle 80% of its filled states, over all its element's atoms, and its marks are the means around their 10% and 90% points. Its count includes its share of the bonds, so a formally empty shell has one too.", "Energies are from the Fermi level, and states are counted down to −12 eV, or −17 for In 5s, In 5p and B 2p. A shell may have gaps between its marks, so its centre is a mean and needn't be a level. Weight in a distant band can pull a mark far out, and the centre too.", "Densities of states are of both spins, and are converged to about 5%, except beside narrow peaks and in dips. Those at the Fermi level are averaged over about 0.1 eV, so beside a steep edge they take in its tail.", "The rest of the states lies in shells that aren't named, such as most elements' outer s, or in no orbital, as between the atoms. Most metals' empty p shells aren't projected on, so their neighbours' counts and shares take in part of that weight.", "These states are calculated without spin–orbit coupling, which would split In 5p and Ir 5d."], "values": {"filled_shells": {"Ir 5d": {"electrons_per_atom": 8.0, "centre_eV": -2.54, "lower_mark_eV": -5.5, "upper_mark_eV": -0.5}, "In 5s": {"electrons_per_atom": 1.1, "centre_eV": -5.58, "lower_mark_eV": -8.3, "upper_mark_eV": -1.8}, "In 5p": {"electrons_per_atom": 1.9, "centre_eV": -3.43, "lower_mark_eV": -7.7, "upper_mark_eV": -0.8}, "B 2p": {"electrons_per_atom": 2.5, "centre_eV": -4.83, "lower_mark_eV": -7.7, "upper_mark_eV": -1.1}}, "states_at_the_fermi_level_per_eV_per_atom": 0.55, "mean_states_per_eV_per_atom_in_ranges_from_the_fermi_level": {"−1.5 to 0 eV": 0.97, "−0.3 to 0 eV": 0.82, "0 to 0.3 eV": 0.36, "0 to 1.5 eV": 0.24}, "shares_at_the_fermi_level_percent": {"Ir 5d": 70, "In 5p": 13, "B 2p": 5, "In 5s": 4, "the rest": 8}, "states_at_the_fermi_level_per_eV_per_atom_of_its_element": {"Ir 5d": 0.84, "In 5s": 0.051, "In 5p": 0.19, "B 2p": 0.19}}, "structure": {"cell": {"a": 6.658, "c": 5.613}, "sites": [["Ir", "6i", 0.2512, 0, 0.2432], ["In", "2c", "1/3", "2/3", 0], ["In", "3g", 0.5931, 0, 0.5], ["B", "1a", 0, 0, 0], ["B", "1b", 0, 0, 0.5]], "relaxed_in": "r²SCAN", "starting_structure": "a calculated one, made by putting other elements into a structure from the Materials Project or the Crystallography Open Database and relaxing it with the learned potential PET-OMat"}, "ground_state": {"method": "r²SCAN", "program": "our DFT code", "energy_above_hull_meV_per_atom": 26, "magnetic_order": "none"}, "notes_on_the_results": {"notes": ["Within 1.5 eV of the Fermi level the density of states, per eV and atom and averaged over about 0.1 eV, is highest (1.19) at −1.00 eV. Within 1.5 eV of the Fermi level it is lowest (0.17) at +1.45 eV."]}, "run_times": {"this_property": ["Our DFT code, r²SCAN single point with density of states (13 atoms, 252 k-points, 12×12×12 k-mesh for the density of states): 32 s on 16 vCPUs (AMD EPYC)."]}}